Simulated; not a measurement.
{"conductor": "Mo (bcc)", "grain_boundary": "asymmetric 48.9° boundary (1 -4 0)/(-10 -2 7) (Σ51)", "guest": "O", "series": ["One O atom in each repeat of the asymmetric 48.9° boundary (1 -4 0)/(-10 -2 7) (Σ51) of Mo (bcc)"], "method_of_the_energies": "Plane-wave PAW DFT in our DFT code, at 0 K, without vibrations or spin–orbit coupling. The periodic cell has 257 atoms, and two boundaries about 17 Å apart, which an inversion makes alike. r²SCAN relaxed its atoms (to 0.015 eV/Å, on a coarser mesh, and without the program's test for saddles) and its third vector. The energies are single points on a mesh of 16 k-points in the whole zone, in a single layer along the normal, with a Gaussian smearing of 0.15 eV extrapolated to none, and with the search for lower electronic states on. Those in PBEsol and RPBE are on r²SCAN's structures, scaled evenly to each method's own bulk volume. The plane waves fade out smoothly around 540 eV in r²SCAN, 510 eV in PBEsol and 510 eV in RPBE. The segregation energy is the cost of moving the guest to the boundary from the perfect crystal, so a negative one favours the boundary. In the perfect crystal the guest has the lowest of 3 forms that r²SCAN relaxed, in holes that a learned potential proposed or in an atom's place. That cell is fixed, and has 144 sites and 64 k-points. Any of the host's atoms that are gained or lost count at the bulk's energy. The clean boundary has the same cutoffs and k-points.", "method_of_the_resistance": "Landauer transmission at zero bias between two semi-infinite perfect crystals, from plane-wave PAW DFT in our DFT code, in r²SCAN, PBEsol and LAK (the meta-GGA of Lebeda, Aschebrock and Kümmel), all on one structure. The junction's potential comes from a slab of 364 atoms, with about 15 Å or more of each crystal, k-points that span 38 Å or more, a Gaussian smearing of 0.1 eV and no search for lower electronic states. Each crystal's potential comes from a bulk run of its own. The plane waves fade out smoothly around 540 eV in r²SCAN, 510 eV in PBEsol and 570 eV in LAK. The conductance per area, G, is averaged over the electrons' energies at 300 K, with the atoms at rest, and is summed over 42 inequivalent k-points in r²SCAN, on a fixed mesh of 10×8. With G₁ and G₂ the perfect crystals' ballistic conductances, the specific resistance is 1/G − (1/G₁ + 1/G₂)/2, a formula that takes the arriving electrons' directions to be randomised. 1 fΩ m² is 10⁻¹⁵ Ω m². The junction is one boundary of the periodic cell, cut midway to the next on each side, and not relaxed again. The program's second, refined self-consistent run was left out.", "structure_found_by": "The clean boundary is the lowest that r²SCAN relaxed after a search on learned potentials. The learned potential PET-MAD relaxed one O atom in each of 209 of the boundary's holes, which gave 121 unlike sites that lie within 4 Å of its plane and beside a disturbed atom. This series takes that potential's three lowest, and others spread evenly over its ranks. This one was number 76 from the lowest, and r²SCAN relaxed it, with no annealing. The guests repeat with the cell.", "tests": "For three lone O and C atoms at such boundaries in Ru and Cu, finer meshes at the boundary changed the segregation energy by at most 0.025 eV (2.5%). A finer sum over k-points, with 15 Å of each crystal in place of 11, changed the added resistance by at most 3% of itself. Thicker grains weren't tested with a guest. Without one, grains about 1.7 times as thick changed the resistance by 7% in MoSi2, by 4% in Cu and by under 2% in seven other conductors. On 15 ordered grain boundaries in 11 conductors, 25 Å of each crystal in the slab changed the resistance by at most 0.5%. As a second code, SIESTA with TBtrans repeated 21 of our smaller general boundaries and faults in PBEsol, on the same structures and by the same formula. Of those, 9 had guests, and all were drawn at random. Our DFT code's whole resistance differed from SIESTA's by a median 0.9%, and by at most 19%.", "lab_check": "We found no usable measurement of what a known amount of an impurity adds to a boundary's resistance. On elemental metals' clean boundaries this method missed its lab check, as in earlier studies, since real polycrystals resisted up to several times as much. These energies haven't been compared with measurements.", "geometry": {"chosen": "At random, from the boundaries with unlike planes on the two sides that fit a small periodic cell, are turned by over 15° and lie over 10° from a symmetric one, leaving out those near Σ3 to Σ11. It stands for a general boundary, but isn't a draw from a real film's.", "lower grain": {"plane": "(1 -4 0)", "along_x": "[0 0 -1]"}, "upper grain": {"plane": "(-10 -2 7)", "along_x": "[-1 -2 -2]"}, "disorientation_deg": 48.9, "that_smallest_equivalent_rotation's_axis_from_the_boundary's_normal_deg": 46, "sigma": 51, "largest_strain_of_either_grain_in_the_plane_percent": 0.0, "r²SCAN_lattice_constants_A": [3.151, 3.151, 3.151]}, "doubts": ["Some of these results are doubtful; see the notes after them."], "guests_per_nm2": 0.81, "segregation_energy_eV": {"r²SCAN": -1.56, "PBEsol": -1.52, "RPBE": -1.47}, "resistance": {"r²SCAN": {"specific_resistance_fOhm_m2": 0.988, "conductance_per_fOhm_m2": 0.5519, "perfect_crystal's_ballistic_conductance_per_fOhm_m2": {"lower grain": 1.24, "upper grain": 1.18}, "percent_of_channels_reflected": {"lower grain": 55.6, "upper grain": 53.4}, "percent_that_must_reflect_for_want_of_a_channel_at_the_same_wavevector_of_this_cell": {"lower grain": 9.0, "upper grain": 4.0}, "change_in_the_resistance_on_every_other_k_point_percent": 0.4}, "PBEsol": {"specific_resistance_fOhm_m2": 0.949, "conductance_per_fOhm_m2": 0.5723, "perfect_crystal's_ballistic_conductance_per_fOhm_m2": {"lower grain": 1.28, "upper grain": 1.22}, "percent_of_channels_reflected": {"lower grain": 55.5, "upper grain": 53.2}, "percent_that_must_reflect_for_want_of_a_channel_at_the_same_wavevector_of_this_cell": {"lower grain": 9.0, "upper grain": 4.0}, "change_in_the_resistance_on_every_other_k_point_percent": 0.6}, "LAK": {"specific_resistance_fOhm_m2": 1.04, "conductance_per_fOhm_m2": 0.5284, "perfect_crystal's_ballistic_conductance_per_fOhm_m2": {"lower grain": 1.2, "upper grain": 1.14}, "percent_of_channels_reflected": {"lower grain": 55.8, "upper grain": 53.7}, "percent_that_must_reflect_for_want_of_a_channel_at_the_same_wavevector_of_this_cell": {"lower grain": 9.0, "upper grain": 4.0}, "change_in_the_resistance_on_every_other_k_point_percent": 0.3}}, "its_range_across_methods_as_percent_of_their_mean": 8.8, "resistivity_that_one_such_boundary_across_a_line_every_10_nm_would_add_uOhm_cm": {"r²SCAN": 9.88, "PBEsol": 9.49, "LAK": 10.4}, "the_clean_boundary": {"r²SCAN_energy_J_m2": 2.24, "specific_resistance_fOhm_m2": {"r²SCAN": 1.02, "PBEsol": 0.982, "LAK": 1.07}}, "added_resistance": {"fOhm_m2": {"r²SCAN": -0.031, "PBEsol": -0.033, "LAK": -0.03}, "as_percent_of_the_clean": {"r²SCAN": -3.1, "PBEsol": -3.3, "LAK": -2.8}, "agreement": "Every method has the resistance fall.", "fOhm_m2_on_every_other_k_point": {"r²SCAN": -0.034, "PBEsol": -0.039, "LAK": -0.033}}, "the_boundary": {"about": "In r²SCAN, against the perfect crystal with as many atoms. An atom is disturbed if its dozen or so nearest neighbours lie, as a root mean square, over 0.27 Å from their places on either side. Those counts, the distances and the holes are of the host's atoms alone. A guest's neighbours reach to 1.25 times its shortest bond to another element, allowing for the atoms' sizes.", "guests": [{"height_over_the_boundary's_plane_A": -1.9, "neighbours_A": [["Mo", 2.01], ["Mo", 2.02], ["Mo", 2.11], ["Mo", 2.19], ["Mo", 2.25]], "Voronoi_volume_A3": 11.9, "Bader_charge_e": -1.25}], "the_guest_in_the_bulk": {"sort": "an added atom", "neighbours_A": [["Mo", 1.94], ["Mo", 1.94], ["Mo", 2.12], ["Mo", 2.2], ["Mo", 2.28], ["Mo", 2.42]], "Voronoi_volume_A3": 9.8, "Bader_charge_e": -1.28}, "farthest_that_a_host_atom_moved_A": 1.08, "with_the_guests": {"repeat's_area_A2": 122.8, "excess_volume_A3_per_A2": 0.31, "disturbed_atoms_per_nm2": 34.2, "thickness_of_their_layer_A": 6.7, "change_in_pairs_within_3.8_A_per_nm2": {"Mo–Mo": -12.2}, "shortest_distances_A": {"Mo–Mo": {"here": 2.34, "in_the_bulk": 2.73}}, "roomiest_hole's_distance_to_its_atoms_A": {"here": 2.21, "in_the_bulk": 1.76}}, "clean": {"repeat's_area_A2": 122.8, "excess_volume_A3_per_A2": 0.25, "disturbed_atoms_per_nm2": 34.2, "thickness_of_their_layer_A": 6.2, "change_in_pairs_within_3.8_A_per_nm2": {"Mo–Mo": -9.0}, "shortest_distances_A": {"Mo–Mo": {"here": 2.43, "in_the_bulk": 2.73}}, "roomiest_hole's_distance_to_its_atoms_A": {"here": 2.2, "in_the_bulk": 1.76}}}, "structure": {"repeat_in_the_plane_A": [[9.4523, 0.0, 0.0], [0.0, 12.991, 0.0]], "lower_crystal": {"fills_the_heights_below_A": 0.0, "vectors_A": [[-3.1508, 0.0, 0.0], [0.0, -12.991, 0.0], [1.5754, -4.9671, 0.3821]], "atoms_A": [["Mo", 8.665, 8.979, -0.191]]}, "atoms_between_A": [["Mo", 0.787, 4.006, 0.205], ["Mo", 3.944, 4.003, 0.206], ["Mo", 7.093, 3.999, 0.21], ["Mo", 5.51, 12.037, 0.558], ["Mo", 8.659, 12.038, 0.563], ["Mo", 2.357, 12.044, 0.577], ["Mo", 0.794, 7.074, 0.944], ["Mo", 3.944, 7.063, 0.951], ["Mo", 7.094, 7.061, 0.963], ["Mo", 2.365, 2.104, 1.349], ["Mo", 5.515, 2.095, 1.362], ["Mo", 8.665, 2.096, 1.362], ["Mo", 3.934, 10.136, 1.691], ["Mo", 0.78, 10.134, 1.694], ["Mo", 7.086, 10.129, 1.71], ["Mo", 2.372, 5.169, 2.09], ["Mo", 8.663, 5.158, 2.099], ["Mo", 5.523, 5.157, 2.115], ["Mo", 3.939, 0.199, 2.491], ["Mo", 0.784, 0.189, 2.508], ["Mo", 7.099, 0.194, 2.511], ["Mo", 2.362, 8.225, 2.835], ["Mo", 5.519, 8.213, 2.836], ["Mo", 8.668, 8.211, 2.848], ["Mo", 0.788, 3.286, 3.242], ["Mo", 3.95, 3.248, 3.254], ["Mo", 7.094, 3.234, 3.277], ["Mo", 5.502, 11.286, 3.576], ["Mo", 8.645, 11.287, 3.63], ["Mo", 2.337, 11.302, 3.659], ["Mo", 0.799, 6.333, 3.987], ["Mo", 3.962, 6.291, 4.009], ["Mo", 7.098, 6.288, 4.043], ["Mo", 2.354, 1.405, 4.401], ["Mo", 5.522, 1.301, 4.416], ["Mo", 8.687, 1.355, 4.427], ["Mo", 0.793, 9.364, 4.68], ["Mo", 3.898, 9.35, 4.695], ["Mo", 7.086, 9.315, 4.724], ["Mo", 2.387, 4.432, 5.081], ["Mo", 8.644, 4.466, 5.137], ["Mo", 5.543, 4.411, 5.2], ["Mo", 3.923, 12.445, 5.532], ["Mo", 0.717, 12.272, 5.629], ["Mo", 7.063, 12.403, 5.641], ["Mo", 2.464, 7.469, 5.859], ["Mo", 5.569, 7.402, 5.89], ["O", 0.904, 1.27, 5.933], ["Mo", 8.656, 7.455, 5.94], ["Mo", 4.052, 2.465, 6.215], ["Mo", 7.068, 2.384, 6.294], ["Mo", 5.379, 10.43, 6.407], ["Mo", 8.519, 10.46, 6.577], ["Mo", 2.406, 10.722, 6.826], ["Mo", 0.131, 2.869, 6.872], ["Mo", 0.89, 5.727, 6.999], ["Mo", 4.067, 5.69, 7.193], ["Mo", 7.304, 5.427, 7.372], ["Mo", 2.433, 0.741, 7.415], ["Mo", 0.98, 8.731, 7.485], ["Mo", 2.394, 3.653, 7.759], ["Mo", 3.958, 8.666, 7.799], ["Mo", 5.531, 0.437, 7.868], ["Mo", 5.287, 3.494, 8.19], ["Mo", 6.614, 8.076, 8.263], ["Mo", 6.322, 10.802, 8.513], ["Mo", 8.184, 0.075, 8.519], ["Mo", 7.687, 2.696, 8.823], ["Mo", 9.07, 7.403, 9.087], ["Mo", 8.815, 10.301, 9.109], ["Mo", 0.192, 4.798, 9.279], ["Mo", 1.329, 12.513, 9.357], ["Mo", 0.829, 2.18, 9.439], ["Mo", 2.404, 7.158, 9.534], ["Mo", 1.925, 9.87, 9.656], ["Mo", 3.502, 1.853, 9.839], ["Mo", 3.969, 12.214, 9.862], ["Mo", 2.983, 4.592, 9.949], ["Mo", 5.051, 6.842, 10.14], ["Mo", 4.542, 9.52, 10.215], ["Mo", 6.08, 1.489, 10.525], ["Mo", 5.62, 4.21, 10.555], ["Mo", 6.645, 11.88, 10.705], ["Mo", 7.143, 9.092, 10.85], ["Mo", 7.607, 6.425, 10.915], ["Mo", 8.196, 3.762, 11.169], ["Mo", 8.719, 1.065, 11.222], ["Mo", 9.257, 11.44, 11.362], ["Mo", 0.33, 8.696, 11.487], ["Mo", 0.843, 6.066, 11.598], ["Mo", 1.389, 3.366, 11.766], ["Mo", 1.928, 0.695, 11.83], ["Mo", 2.445, 11.042, 11.948], ["Mo", 2.962, 8.321, 12.067], ["Mo", 3.47, 5.704, 12.227], ["Mo", 4.004, 2.991, 12.359], ["Mo", 4.518, 0.341, 12.418], ["Mo", 5.042, 10.66, 12.578], ["Mo", 5.568, 7.971, 12.709], ["Mo", 6.09, 5.315, 12.88], ["Mo", 6.621, 2.61, 13.016], ["Mo", 7.139, 12.95, 13.113], ["Mo", 7.672, 10.264, 13.233], ["Mo", 8.193, 7.588, 13.37], ["Mo", 8.729, 4.919, 13.517], ["Mo", 9.258, 2.227, 13.641], ["Mo", 0.329, 12.558, 13.752], ["Mo", 0.854, 9.881, 13.864], ["Mo", 1.375, 7.212, 14.012], ["Mo", 1.907, 4.535, 14.145], ["Mo", 2.434, 1.85, 14.268], ["Mo", 2.956, 12.178, 14.377], ["Mo", 3.474, 9.506, 14.5], ["Mo", 3.999, 6.835, 14.64], ["Mo", 4.523, 4.155, 14.774], ["Mo", 5.048, 1.478, 14.899], ["Mo", 5.572, 11.803, 15.006], ["Mo", 6.095, 9.127, 15.137], ["Mo", 6.627, 6.451, 15.276], ["Mo", 7.151, 3.767, 15.419], ["Mo", 7.681, 1.09, 15.545], ["Mo", 8.204, 11.413, 15.66], ["Mo", 8.725, 8.744, 15.788], ["Mo", 9.252, 6.067, 15.917], ["Mo", 0.325, 3.389, 16.058], ["Mo", 0.853, 0.712, 16.177], ["Mo", 1.372, 11.037, 16.296], ["Mo", 1.899, 8.366, 16.417], ["Mo", 2.425, 5.684, 16.553]], "upper_crystal": {"fills_the_heights_above_A": 16.617, "vectors_A": [[9.4523, 0.0, 0.0], [0.0, 12.991, 0.0], [0.5251, -2.6746, 0.1274]], "atoms_A": [["Mo", 2.425, 5.684, 16.553]]}}, "notes_on_the_results": {"doubts": ["The host has changed its form, which the added resistance includes. With the guests taken out again, r²SCAN relaxes it to 0.49 eV a repeat above the clean form, where it has 0.962 fΩ m² against the clean form's 1.02."]}, "run_times": ["relaxations of the guest in the boundary's holes, on the learned potential PET-MAD (257 atoms): 922 s on 32 vCPUs (AMD EPYC).", "r²SCAN relaxation of the boundary with its guest, in our DFT code (257 atoms): 43 s on one H200.", "r²SCAN single points of the grains' perfect crystals, in our DFT code, 2 runs (1 atoms): 8 to 14 s each on one H200.", "r²SCAN relaxation of the clean boundary, in our DFT code (255 atoms): 17 s on one H200.", "relaxations of the guest in the perfect crystal's holes, on the learned potential PET-MAD (145 atoms): 72 s on 32 vCPUs (AMD EPYC).", "r²SCAN relaxation of the guest in the perfect crystal, in our DFT code, 3 runs (144 to 145 atoms): 22 to 33 s each on one H200.", "r²SCAN single point of the perfect supercell, in our DFT code, 2 runs (144 atoms): 8 to 79 s each on one H200.", "r²SCAN single point of the guest in the perfect crystal, in our DFT code (145 atoms): 90 s on one H200.", "PBEsol relaxation of the bulk, in our DFT code (1 atoms): 7 s on 16 vCPUs (AMD EPYC).", "PBEsol single point of the guest in the perfect crystal, in our DFT code (145 atoms): 57 s on one H200.", "PBEsol single point of the perfect supercell, in our DFT code (144 atoms): 38 s on one H200.", "RPBE relaxation of the bulk, in our DFT code (1 atoms): 9 s on 16 vCPUs (AMD EPYC).", "RPBE single point of the guest in the perfect crystal, in our DFT code (145 atoms): 58 s on one H200.", "RPBE single point of the perfect supercell, in our DFT code (144 atoms): 38 s on one H200.", "r²SCAN single point of the bicrystal with its guests, in our DFT code (257 atoms): 130 s on one H200.", "PBEsol single point of the bicrystal with its guests, in our DFT code (257 atoms): 78 s on one H100.", "PBEsol single points of the grains' perfect crystals, in our DFT code (1 atoms): 10 s on one H200.", "RPBE single point of the bicrystal with its guests, in our DFT code (257 atoms): 79 s on one H200.", "RPBE single points of the grains' perfect crystals, in our DFT code (1 atoms): 11 s on one H200.", "r²SCAN single point of the bicrystal, in our DFT code (255 atoms): 132 s on one H200.", "PBEsol single point of the bicrystal, in our DFT code (255 atoms): 97 s on one H200.", "RPBE single point of the bicrystal, in our DFT code (255 atoms): 71 s on one H200.", "r²SCAN transmission in our DFT code, 3 runs (363 to 364 atoms): 359 to 380 s each on one H200.", "PBEsol transmission in our DFT code, 2 runs (363 to 364 atoms): 322 to 333 s each on one H200.", "LAK transmission in our DFT code, 2 runs (363 to 364 atoms): 389 to 401 s each on one H200.", "r²SCAN relaxation of the boundary with its guests taken out again, in our DFT code (255 atoms): 27 s on one H200."]}